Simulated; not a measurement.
{"formula": "C16H26Cu2N4O12", "space_group": "P-1", "property": "orbital make-up of the electronic states", "method": {"name": "r²SCAN+rVV10, with Löwdin's projections of the states", "program": "our DFT code", "known_error": "In our tests on 61 crystals, our DFT code and VASP agreed within 0.05 eV on a centre and 1 point on a share nine times in ten, but another choice of orbitals often changes a share by 10 to 60% of itself, and typically moves a centre by 0.1 eV, or by 0.3 for an early metal's d and 0.7 for a metal's p."}, "notes": ["Our DFT code projects the states on free atoms' orbitals, made orthogonal by Löwdin's method, and our own script averages over energy, so counts and shares are approximate.", "A shell's centre is the mean energy of the middle 80% of its filled states, over all its element's atoms, and its marks are the means around their 10% and 90% points. Its count includes its share of the bonds, so a formally empty shell has one too.", "What a shell has below the lowest energy that is counted, as in the 2s bands of N, O and F, is left out, so its count can be short.", "Energies are from the valence-band top, and states are counted down to −12 eV. A shell may have gaps between its marks, so its centre is a mean and needn't be a level. Weight in a distant band can pull a mark far out, and the centre too.", "The shares of the highest filled and the lowest empty state are means over any states that are degenerate with them. Those within 0.3 eV can differ, since a flatter band nearby can outweigh that state.", "The rest of the states lies in shells that aren't named, such as most elements' outer s, or in no orbital, as between the atoms. Most metals' empty p shells aren't projected on, so their neighbours' counts and shares take in part of that weight.", "The remaining notes are on the crystal's structure and ground state.", "r²SCAN binds monovalent Cu in oxides too weakly against divalent Cu and the metal, by about 0.1 eV for each Cu atom in our test against measurement. So it makes Cu₂O unstable against CuO and Cu, though the real one is stable.", "Without a U, the gap in r²SCAN+rVV10 of a compound with moments on an open d shell can be several times too narrow.", "r²SCAN+rVV10 can choose the wrong magnetic order, or give one to a crystal that really has none."], "structure": {"cell": {"a": 7.106, "b": 7.856, "c": 10.83, "alpha": 77.81, "beta": 81.44, "gamma": 64.7}, "sites": [["N", "2i", 0.1314, 0.0824, 0.3478], ["N", "2i", 0.2423, 1.0107, 0.2463], ["H", "2i", 0.0141, 0.5811, 0.8502], ["H", "2i", 0.0254, 0.505, 0.7036], ["H", "2i", 0.1273, 0.1414, 0.5211], ["H", "2i", 0.1762, 0.6547, 0.3335], ["H", "2i", 0.253, 0.4298, 0.7861], ["H", "2i", 0.2551, 0.7346, 0.6711], ["H", "2i", 0.2895, 0.6613, 0.5422], ["H", "2i", 0.271, 0.1346, 0.6706], ["H", "2i", 0.3214, 0.3871, 0.071], ["H", "2i", 0.3763, 0.4934, 0.3935], ["H", "2i", 0.4017, 0.3192, 0.2295], ["H", "2i", 0.4525, 0.5024, 0.1284], ["H", "2i", 0.4751, 0.1161, 0.8462], ["Cu", "2i", 0.0829, 1.0101, 0.0927], ["C", "2i", 0.052, 0.2932, 0.8708], ["C", "2i", 0.0863, 0.463, 0.7968], ["C", "2i", 0.2305, 0.0788, 0.4432], ["C", "2i", 0.3511, 0.775, 0.9125], ["C", "2i", 0.4493, 0.9358, 0.2412], ["C", "2i", 0.4489, 1.0011, 0.4455], ["C", "2i", 0.4414, 0.3672, 0.1312], ["C", "2i", 0.4395, 0.0731, 0.6608], ["O", "2i", 0.0327, 0.7831, 0.1828], ["O", "2i", 0.1122, 0.2339, 0.9818], ["O", "2i", 0.1976, 0.8223, 0.847], ["O", "2i", 0.2332, 0.5825, 0.4138], ["O", "2i", 0.3423, 0.8372, 0.0127], ["O", "2i", 0.3613, 0.6736, 0.6082]], "relaxed_in": "r²SCAN+rVV10", "starting_structure": "a measured one from the Crystallography Open Database"}, "values": {"filled_shells": {"N 2p": {"electrons_per_atom": 3.2, "centre_eV": -4.62, "lower_mark_eV": -9.6, "upper_mark_eV": -1.3}, "H 1s": {"electrons_per_atom": 0.6, "centre_eV": -6.12, "lower_mark_eV": -8.8, "upper_mark_eV": -3.9}, "Cu 3d": {"electrons_per_atom": 9.2, "centre_eV": -2.41, "lower_mark_eV": -4.7, "upper_mark_eV": -0.8}, "C 2p": {"electrons_per_atom": 2.5, "centre_eV": -5.71, "lower_mark_eV": -8.9, "upper_mark_eV": -2.6}, "O 2p": {"electrons_per_atom": 4.8, "centre_eV": -4.31, "lower_mark_eV": -8.2, "upper_mark_eV": -1.7}}, "shares_within_0.3_eV_of_the_valence_band_top_percent": {"Cu 3d": 59, "N 2p": 17, "O 2p": 9, "C 2p": 4, "H 1s": 1, "the rest": 10}, "shares_within_0.3_eV_of_the_conduction_band_bottom_percent": {"Cu 3d": 61, "O 2p": 29, "C 2p": 4, "H 1s": 1, "the rest": 5}, "shares_of_the_highest_filled_state_percent": {"Cu 3d": 58, "N 2p": 18, "O 2p": 9, "C 2p": 4, "H 1s": 1, "the rest": 10}, "shares_of_the_lowest_empty_state_percent": {"Cu 3d": 62, "O 2p": 29, "C 2p": 4, "H 1s": 1, "the rest": 5}}, "ground_state": {"method": "r²SCAN+rVV10", "program": "our DFT code", "energy_above_hull_meV_per_atom": 198, "magnetic_order": "antiferromagnetic"}, "notes_on_the_results": {"notes": ["The remaining notes are on the crystal's structure and ground state.", "Its volume ends 8% smaller than in the measured structure from which it began. The calculation leaves out thermal and zero-point expansion."]}, "run_times": {"this_property": ["Our DFT code, r²SCAN+rVV10 single point with density of states (60 atoms, 48 k-points, 432-point k-mesh for the density of states, spin-polarised): 9.5 min on 16 vCPUs (AMD EPYC)."]}}